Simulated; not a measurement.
{"formula": "MgBeSn2As4", "space_group": "I-4", "property": "point defect", "of": {"defect": "C on As's site"}, "method": {"name": "r²SCAN+rVV10 supercell at one k-point, searched from several starting structures in PBEsol, corrected for its size, and set against HSE06's band edges", "program": "VASP 6.6.1, with our DFT code for the band edges and the permittivity, and pydefect 0.10.1 for the correction", "known_error": "Twenty-four acceptors' levels were 0.26 eV from measured ones on average, and mostly too deep; formation energies were 0.5 eV off for Schottky and Frenkel pairs, nearly all in halides, and a like calculation of neutral oxygen vacancies was 0.8 eV off."}, "notes": ["Charges from +1 to −1 were calculated, in a supercell of 48 atoms whose images lie 10.9 Å apart. There, at one mean-value k-point, away from Γ, VASP relaxed ten defect structures with PBEsol, and then, with r²SCAN+rVV10, the best at each charge that the defect held. A relaxation stops, often at its first step in the second functional, once it is predicted to gain under 4 meV more in the first or 8 meV in the second, and that gain is counted. One that runs out of steps may have up to 50 meV left. The size correction (after Kumagai and Oba) uses a static permittivity of 13.0 to 13.3 by axis.", "Only the nearest neighbours are listed, so longer bonds may be left out.", "The remaining notes are on the crystal's structure and ground state.", "With spin–orbit coupling a gap in r²SCAN+rVV10 is usually too narrow, so it needn't be nearer the real one than the gap without."], "caution": "Some of these results are doubtful; see the notes after them.", "values": {"host_band_gap_eV": 1.27, "stable_charges": [0, -1], "transition_levels": [{"charges": "0/-1", "above_valence_band_eV": 0.04, "below_conduction_band_eV": 1.23, "kind": "shallow acceptor"}], "formation_energy_with_fermi_level_at_valence_band_top_eV": {"0": 3.02, "-1": 3.05}, "formation_energy_with_fermi_level_in_mid_gap_eV": 2.42, "growth_for_these_energies": {"favours_the_defect": "most", "chemical_potentials_from_elements_at_0_K_eV": {"C": 0.0, "As": -0.23}, "in_equilibrium_with": ["the phases into which the crystal would decompose, in its place", "elemental C", "elemental Sn", "solid MgSnAs₂ from the Materials Project", "solid Mg₃As₂ from the Materials Project"]}}, "structure": {"cell": {"a": 5.787, "c": 11.729}, "sites": [["Mg", "2a", 0, 0, 0], ["Be", "2c", 0, 0.5, 0.25], ["Sn", "2b", 0, 0, 0.5], ["Sn", "2d", 0, 0.5, 0.75], ["As", "8g", 0.2217, 0.273, 0.1341]], "relaxed_in": "r²SCAN+rVV10", "starting_structure": "a calculated one from the Open Quantum Materials Database"}, "ground_state": {"method": "r²SCAN+rVV10", "program": "our DFT code", "energy_above_hull_meV_per_atom": 23, "magnetic_order": "none"}, "notes_on_the_results": {"notes": ["Aligned by the mean electrostatic potential, HSE06's valence-band top lies 0.18 eV below r²SCAN+rVV10's, and its conduction-band bottom 0.17 eV above r²SCAN+rVV10's, whose gap is 0.91 eV with the supercell's settings. These values leave out spin–orbit coupling, which narrows the ground state's gap by 0.10 eV. Unless it is said below, a deep level stays put while those edges move, so its depth changes by that edge's shift.", "The level (0/−1) is shallow: no deeper state of its hole was found by a search that began in PBEsol, and a hydrogen-like model with a calculated band mass of 0.46 free-electron masses binds it by roughly 0.036 eV.", "At a charge of −1, it has 1 Be at 1.79 Å, 1 Mg at 2.18 Å and 2 Sn at 2.19 Å, where As had 1 Be at 2.28 Å, 1 Mg at 2.57 Å and 2 Sn at 2.61 to 2.63 Å.", "These energies put the crystal 23 meV per atom above its competing phases of other formulas, which is within the functional's error, so it is taken as level with them, which narrows the chemical potentials' range or fixes them.", "With the Fermi level at the valence-band top, the formation energy is 4.41 eV at a charge of +1. By these runs that charge is never stable, and in a larger cell the defect may not keep it.", "The remaining notes are on the crystal's structure and ground state.", "At its size, the gap in r²SCAN+rVV10 is typically 20 to 40% too narrow, by our tests, and can be under half the real one."]}, "run_times": {"this_property": ["Our DFT code, r²SCAN single point, 2 runs (8 atoms): 7 s (200 k-points) and 8 s (4×4×4 k-mesh) on 4 vCPUs.", "Our DFT code, r²SCAN single point with band energies, 2 runs (8 atoms, 128 k-points): 10 s (bands at 8 k-points) and 16 s (bands at 97 k-points) on 4 vCPUs.", "Our DFT code, HSE06 single point with band energies (8 atoms, 75 k-points, bands at 2 k-points): 49 s on 16 vCPUs (AMD EPYC).", "Our DFT code, r²SCAN single point with band energies (8 atoms, 5×5×5 k-mesh, bands at 4 k-points): 8 s on 4 vCPUs (Intel Xeon 6975P-C).", "Our DFT code, r²SCAN DFPT Γ-point phonons, permittivity and Born charges with their ground state (8 atoms, 128 k-points, 9×9×9 k-mesh for the density and further k-points of its own for the field's response): 9.2 min on 4 vCPUs (Intel Xeon Platinum 8259CL).", "pydefect, finite-size charge corrections, 9 runs: 2 to 3 s each on 4 vCPUs (AMD EPYC), summing to 22 s.", "Its runs, timed or not, include those on the perfect crystal, and any on an element, but not those behind its hull of competing phases."]}}